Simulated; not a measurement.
{"formula": "C9H6N3O7Tb", "space_group": "P-1", "property": "one free layer's structure and bands, and the energy to peel it off the crystal", "method": {"name": "r²SCAN+rVV10, with HSE06 for the gap that is marked so", "program": "our DFT code", "known_error": "In our tests its exfoliation energies lay within the wide scatter of measurements for three crystals and 35% under the one measurement for a fourth, the gaps of 11 monolayers were on average a fifth narrower than tunnelling spectra give on a substrate (which itself narrows them), and the ionisation energies of three dichalcogenides were within 0.15 eV of the usual values on a substrate, so that with the narrow gaps their affinities came out 0.4 to 0.6 eV too large, while wide-gap BN's ionisation energy was 1.5 eV too small. Those tests were all without HSE06."}, "notes": ["The layers touch through hydrogen atoms and may be held by hydrogen bonds, which hold none of the crystals in our tests.", "Here k is in the reciprocal vectors of the layer's cell.", "The band edges leave out the 4f levels of Tb, which may really lie in the gap and set the ionisation energy or the affinity.", "The layer's values leave out spin–orbit coupling.", "The shortest contact between the crystal's layers is O–H.", "The layer was relaxed with about 14 Å of vacuum between its images, keeping its symmetry, and wasn't tested for distortions or unstable vibrations. Its cell is converged to about 0.3% by its stress, with any steps made between relaxations in fixed cells.", "The space group and the ground state are the bulk crystal's, as are the sizes of the errors in the later notes, though their warnings about the method hold for the layer too.", "The remaining notes are on the crystal's structure and ground state.", "Tb is calculated as trivalent, with its 4f electrons held in the core, so their moment and levels are left out. Its PAW file is pslibrary's, regenerated with an added f projector that was set by agreement with VASP.", "Tb's filled 4f level can really lie above the anions' bands, and narrow the gap greatly.", "The gap in r²SCAN+rVV10 is usually too narrow, unless a real 4f level lies inside it."], "caution": "Some of these results are doubtful; see the notes after them.", "structure": {"free_layer": {"layer_group_in_its_standard_setting": "p-1", "cell": {"a": 7.012, "b": 7.673, "gamma": 102.98}, "columns": ["element", "x", "y", "height_Å"], "atoms": [["Tb", 0.81, 0.8033, -0.778], ["Tb", 0.19, 0.1967, 0.778], ["C", 0.8726, 0.0044, -5.816], ["C", 0.8168, 0.8223, -5.599], ["C", 0.9901, 0.312, -4.867], ["C", 0.9356, 0.1165, -4.728], ["C", 0.8183, 0.7577, -4.294], ["C", 0.9419, 0.0396, -3.468], ["C", 0.0126, 0.1532, -2.331], ["C", 0.511, 0.0507, -0.679], ["C", 0.0998, 0.5524, -0.277], ["C", 0.9002, 0.4476, 0.277], ["C", 0.489, 0.9493, 0.679], ["C", 0.9874, 0.8468, 2.331], ["C", 0.0581, 0.9604, 3.468], ["C", 0.1817, 0.2423, 4.294], ["C", 0.0644, 0.8834, 4.728], ["C", 0.0098, 0.688, 4.867], ["C", 0.1832, 0.1777, 5.599], ["C", 0.1274, 0.9956, 5.816], ["O", 0.9803, 0.3953, -5.903], ["O", 0.5229, 0.6312, -1.908], ["O", 0.6144, 0.9985, -1.549], ["O", 0.0207, 0.0787, -1.162], ["O", 0.1004, 0.6903, -0.948], ["O", 0.4234, 0.175, -0.799], ["O", 0.7537, 0.5099, -0.008], ["O", 0.2463, 0.4901, 0.008], ["O", 0.5766, 0.825, 0.799], ["O", 0.8995, 0.3097, 0.948], ["O", 0.9793, 0.9213, 1.162], ["O", 0.3856, 0.0015, 1.549], ["O", 0.4771, 0.3688, 1.908], ["O", 0.0197, 0.6047, 5.903], ["N", 0.0532, 0.397, -3.688], ["N", 0.8796, 0.8624, -3.248], ["N", 0.0654, 0.326, -2.457], ["N", 0.9346, 0.674, 2.457], ["N", 0.1204, 0.1376, 3.248], ["N", 0.9468, 0.603, 3.688], ["H", 0.8689, 0.0633, -6.797], ["H", 0.7702, 0.7288, -6.407], ["H", 0.7655, 0.6163, -4.085], ["H", 0.0957, 0.5319, -3.713], ["H", 0.4496, 0.7202, -2.12], ["H", 0.4368, 0.552, -1.28], ["H", 0.5632, 0.448, 1.28], ["H", 0.5504, 0.2797, 2.12], ["H", 0.9043, 0.4682, 3.713], ["H", 0.2345, 0.3836, 4.085], ["H", 0.2298, 0.2712, 6.407], ["H", 0.1312, 0.9367, 6.797]], "relaxed_in": "r²SCAN+rVV10"}, "bulk_crystal": {"cell": {"a": 7.009, "b": 7.76, "c": 10.14, "alpha": 92.12, "beta": 101.21, "gamma": 102.65}, "sites": [["Tb", "2i", 0.2145, 0.2069, 0.0776], ["C", "2i", 0.0549, 0.88, 0.2362], ["C", "2i", 0.0913, 0.5503, 0.9733], ["C", "2i", 0.1511, 0.752, 0.4905], ["C", "2i", 0.167, 0.0034, 0.35], ["C", "2i", 0.2112, 0.9411, 0.4773], ["C", "2i", 0.3051, 0.063, 0.588], ["C", "2i", 0.3125, 0.2901, 0.4347], ["C", "2i", 0.353, 0.2406, 0.5667], ["C", "2i", 0.4985, 0.0482, 0.9347], ["O", "2i", 0.008, 0.9407, 0.1193], ["O", "2i", 0.0716, 0.6833, 0.9107], ["O", "2i", 0.1841, 0.6807, 0.5989], ["O", "2i", 0.2459, 0.4896, 0.9978], ["O", "2i", 0.4058, 0.1694, 0.9209], ["O", "2i", 0.4119, 0.0043, 0.1488], ["O", "2i", 0.4719, 0.6094, 0.8071], ["N", "2i", -0.0003, 0.7109, 0.2504], ["N", "2i", 0.052, 0.6542, 0.3745], ["N", "2i", 0.2225, 0.1758, 0.3282], ["H", "2i", -0.0139, 0.523, 0.3805], ["H", "2i", 0.339, 0.0183, 0.6877], ["H", "2i", 0.3536, 0.4279, 0.4136], ["H", "2i", 0.3783, 0.6591, 0.7439], ["H", "2i", 0.3953, 0.5547, 0.8726], ["H", "2i", 0.4194, 0.3396, 0.651]], "relaxed_in": "r²SCAN+rVV10", "starting_structure": "a measured one from the Crystallography Open Database"}}, "values": {"exfoliation_energy_meV_per_Å2": 43.4, "exfoliation_energy_meV_per_atom": 44, "layer_band_gap_eV": 2.51, "layer_gap_is_direct": null, "layer_least_direct_gap_eV": 2.51, "layer_least_direct_gap_at": "k = (0.5, 0)", "layer_band_gap_hse06_eV": 3.37, "layer_ionisation_energy_eV": 5.64, "layer_electron_affinity_eV": 3.13, "layer_magnetic_order_without_4f_moments": "none", "layer_thickness_between_outermost_nuclei_Å": 13.59, "layer_strain_when_freed_percent": {"least": -1.3, "greatest": 0.1}, "layer_spacing_in_the_crystal_Å": 9.91, "shortest_contact_between_layers_Å": 1.81}, "ground_state": {"method": "r²SCAN+rVV10", "program": "our DFT code", "energy_above_hull_meV_per_atom": 175, "magnetic_order_without_4f_moments": "none"}, "notes_on_the_results": {"notes": ["The layer's gap comes out indirect, with its valence top at Γ and its conduction bottom at k = (0.5, 0), but by under 0.1 eV, too little for the method to settle.", "In HSE06, by our DFT code, at the same positions and without spin–orbit coupling, the layer's gap is 3.37 eV, direct or nearly so. The crystal's gap in HSE06 is 3.25 eV."]}, "run_times": {"this_property": ["Our DFT code, r²SCAN+rVV10 single point, 5 runs (52 atoms): from 13 s (36 k-points) to 17 s (12 k-points, cell with vacuum) on 16 vCPUs (AMD EPYC), summing to 73 s.", "Our DFT code, r²SCAN+rVV10 relaxation in a fixed cell, 6 runs (52 atoms, 12 k-points, cell with vacuum): from 32 s (8 steps) to 68 s (15 steps) on 16 vCPUs (AMD EPYC), summing to 4.4 min.", "Our DFT code, r²SCAN+rVV10 single point with band energies, 2 runs (52 atoms, 12 k-points, cell with vacuum): 40 s (bands at 48 k-points) and 46 s (bands at 44 k-points) on 16 vCPUs (AMD EPYC).", "Our DFT code, HSE06 single point with band energies, 2 runs (52 atoms, bands at 1 k-point): 4.7 min (24 k-points) and 14 min (9 k-points, cell with vacuum) on 32 vCPUs (AMD EPYC).", "Together these used 12 vCPU-hours."]}}